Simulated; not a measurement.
{"formula": "MgMnP2O7", "space_group": "C2", "property": "relaxed structure and formation energy", "method": {"name": "r²SCAN+U (U = 1.7 eV on Mn)", "program": "dft", "known_error": "On oxides and halides with a U in our tests, it missed measured formation enthalpies by 0.03 eV per atom and volumes by 1% on average. Its competing phases and elements may have used any of our builds. Put on one zero, their energies agreed within 0.13 meV per atom in nine of ten, but about one magnetic run in fifty ended in another state."}, "notes": ["A learned potential took the relaxation's first steps, and DFT finished it. No distortion of lower symmetry was looked for, except any that an order of spins or orbitals brings, so the crystal may be unstable against one.", "The hull is built from a list of measured and predicted phases of these elements, in the same method. Most of those were relaxed by a learned potential and then loosely by DFT, which in a few left the potential's cell as it was.", "The energies of the metals with a U, and of O₂, F₂ and Cl₂, each have a shift that is fitted to measured formation enthalpies.", "A label such as O1 counts that element's sites, in the structure's order.", "The formation energy is relative to hcp Mg, Mn's fitted energy, black P (measured enthalpies usually start from red P or else from white P, which lies higher) and O₂'s fitted energy.", "The relaxed crystal is itself among the listed phases, one from the Materials Project.", "Its gap is called direct or indirect in the zone of the magnetic cell, which is twice as large as the crystal's primitive cell and folds its bands.", "In our tests on oxides of divalent Mn or Ni, the gap in r²SCAN with a U was mostly too narrow, by up to 1.8 eV.", "r²SCAN+U can choose the wrong magnetic order, or give one to a crystal that really has none."], "structure": {"cell": {"a": 6.549, "b": 8.401, "c": 4.522, "beta": 102.93}, "sites": [["Mg", "2a", 0, 0, 0], ["Mn", "2a", 0, 0.3806, 0], ["P", "4c", 0.2156, 0.6793, 0.4088], ["O", "2b", 0, 0.6387, 0.5], ["O", "4c", 0.1258, 0.1858, 0.2889], ["O", "4c", 0.201, 0.8343, 0.2351], ["O", "4c", 0.2448, 0.5359, 0.2141]], "relaxed_in": "r²SCAN+U (U = 1.7 eV on Mn)", "before_relaxation": {"source": "a calculated one from the Materials Project", "space_group": "C2", "cell": {"a": 6.623, "b": 8.508, "c": 4.573, "beta": 102.94}, "sites": [["Mg", "2a", 0, 0, 0], ["Mn", "2a", 0, 0.3798, 0], ["P", "4c", 0.2152, 0.68, 0.4084], ["O", "2b", 0, 0.6416, 0.5], ["O", "4c", 0.1265, 0.1856, 0.29], ["O", "4c", 0.2021, 0.8343, 0.2348], ["O", "4c", 0.2431, 0.5366, 0.215]]}}, "values": {"formation_energy_eV_per_atom": -2.666, "energy_above_hull_meV_per_atom": 0, "band_gap_eV": 4.63, "gap_is_direct": true, "least_direct_gap_eV": 4.63, "density_g_per_cm3": 3.47, "volume_Å3_per_atom": 11.02, "magnetic_order": "antiferromagnetic", "kind_of_order_is_decided_in_this_method": true, "net_moment_μB_per_formula_unit": 0.0, "dimensions_of_bonding": 3, "is_polar": true, "nearest_neighbours_Å": {"P–O": 1.51, "Mg–O": 2.04, "Mn–O": 2.12}, "neighbours": {"Mg": "6 O (2 at 2.04, 2 at 2.08 and 2 at 2.13 Å) [MgO₆ octahedron, angles 81 to 110°]", "Mn": "6 O (2 at 2.12, 2 at 2.14 and 2 at 2.46 Å)", "P": "4 O at 1.51 to 1.59 Å", "O1": "2 P at 1.59 Å (155° apart)", "O2 and O4": "1 P at 1.52 to 1.53 Å, 1 Mg at 2.08 to 2.13 Å and 1 Mn at 2.12 to 2.14 Å", "O3": "1 P at 1.51 Å, 1 Mg at 2.04 Å and 1 Mn at 2.46 Å"}, "shortest_distances_of_other_pairs_Å": {"Mg–Mn": 3.2}, "lowest_mixture_of_other_formulas": [{"formula": "Mg2P2O7", "space_group": "P2_1/c", "share_of_atoms": 0.5, "formation_energy_eV_per_atom": -2.866, "structure_is_from": "the Materials Project"}, {"formula": "Mn2P2O7", "space_group": "C2/m", "share_of_atoms": 0.5, "formation_energy_eV_per_atom": -2.459}], "energy_above_that_mixture_meV_per_atom": -4}, "notes_on_the_results": {"notes": ["Through its 6 O, Mg shares edges with 3 Mn, and corners with 6 P. Through its 6 O, Mn shares edges with 3 Mg, and corners with 6 P. Through its 4 O, P shares corners with 3 Mg, 3 Mn and 1 P (P–O–P 155°).", "Another structure of this formula, one from the Materials Project in space group P-1, is level with the crystal, and has nearly the same volume.", "Occupations of the d shells' natural orbitals, out of 1 for each spin, with U = 1.7 eV on Mn: Mn, majority 1.00 × 3, 0.99 × 2 and minority 0.09, 0.05, 0.03 × 2, 0.02."]}, "run_times": {"relaxation_and_ground_state": ["r²SCAN+U single point, 8 runs (spin-polarised): from 12 s (11 atoms, 96 k-points, light settings) to 19 s (22 atoms, 48 k-points, light settings) on 4 vCPUs (AMD EPYC), summing to 2.0 min.", "r²SCAN+U single point, 5 runs (spin-polarised): from 9 s (22 atoms, 40 k-points, light settings) to 16 s (11 atoms, 324 k-points) on 16 vCPUs (AMD EPYC), summing to 63 s.", "r²SCAN+U relaxation (11 atoms, 80 k-points, spin-polarised, 6 steps): 12 s on 16 vCPUs (AMD EPYC).", "r²SCAN+U single point with band energies, 2 runs (22 atoms, 180 k-points, spin-polarised): 17 s (bands at 5 k-points) and 32 s (bands at 89 k-points) on 16 vCPUs (AMD EPYC).", "Together these used 41 vCPU-minutes."]}}